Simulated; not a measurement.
{"formula": "KBa4Sb3O", "space_group": "I4/mcm", "property": "Seebeck coefficient against doping and temperature", "of": {"carriers": "holes"}, "method": {"name": "Boltzmann equation at a constant relaxation time, on r²SCAN's bands with spin–orbit coupling and without rVV10", "program": "The DFT code and BoltzTraP2 26.3.1", "known_error": "In our only tests with gaps over 1 eV in r²SCAN, on three oxides and TiCoSb, whose gaps reach 2.2 eV, it fell short of all 14 measured coefficients, typically by a third. Our checks add no k-points between the lines that a note describes, so a value can occasionally be off by several times what they show, above all where many bands cross near an edge, as in a supercell."}, "notes": ["Each mass is that of one parabolic band with as many holes and the same conductivity or Seebeck coefficient. Those are of the holes alone, and count the undoped crystal's own among them.", "The values without an axis are for grains of all orientations side by side.", "While one sign of carrier conducts, the coefficient depends on how the relaxation time changes with energy, and not on its length. The second set of values has scattering in proportion to the density of states, which in doped crystals missed measurements by more, nearly always falling short, and sometimes had the wrong sign.", "The highest power factor is sought among the dopings of 10¹⁷ to 10²¹ per cm³ that give the coefficient the carriers' own sign, and leave the Fermi level within 0.5 eV of the gap.", "Doping only moves the Fermi level in the static crystal's bands, which is crude at 10²¹ per cm³. Phonon drag and polarons are left out, and whether the crystal can be so doped or so heated isn't calculated.", "The remaining notes are on the crystal's structure and ground state.", "The gap in r²SCAN+rVV10 is typically 20 to 30% too narrow, by our tests."], "caution": "Some of these results are doubtful; see the notes after them.", "structure": {"cell": {"a": 8.839, "c": 16.552}, "sites": [["K", "4c", 0, 0, 0], ["Ba", "16l", 0.159, 0.659, 0.1546], ["Sb", "4a", 0, 0, 0.25], ["Sb", "8h", 0.3843, 0.8843, 0], ["O", "4b", 0, 0.5, 0.25]], "relaxed_in": "r²SCAN+rVV10", "starting_structure": "a calculated one from the Materials Project"}, "values": {"net_doping_per_cm3": [1e+18, 1e+19, 1e+20, 1e+21], "seebeck_coefficient_microvolt_per_K": {"300 K": [710, 511, 314, 113], "600 K": [742, 544, 345, 136], "900 K": [215, 547, 357, 149]}, "seebeck_coefficient_with_scattering_by_density_of_states_microvolt_per_K": {"300 K": [686, 488, 298, 140], "600 K": [755, 557, 359, 155], "900 K": [90, 554, 367, 158]}, "seebeck_coefficient_by_axis_microvolt_per_K": {"a": {"300 K": [717, 518, 320, 115], "600 K": [744, 546, 346, 136], "900 K": [203, 546, 356, 146]}, "c": {"300 K": [643, 445, 249, null], "600 K": [718, 520, 322, null], "900 K": [428, 566, 374, 186]}}, "conductivity_over_relaxation_time_1e18_per_ohm_m_s": {"300 K": [0.0077, 0.077, 0.77, 7.4], "600 K": [0.0068, 0.068, 0.67, 6.2], "900 K": [0.0092, 0.058, 0.57, 5.2]}, "conductivity_over_relaxation_time_by_axis_1e18_per_ohm_m_s": {"a": {"300 K": [0.01, 0.1, 1.1, 10], "600 K": [0.0095, 0.095, 0.94, 8.8], "900 K": [0.013, 0.081, 0.8, 7.3]}, "c": {"300 K": [0.0022, 0.022, 0.21, null], "600 K": [0.0013, 0.013, 0.13, null], "900 K": [0.0015, 0.011, 0.11, 0.98]}}, "undoped_seebeck_coefficient_microvolt_per_K": {"600 K": -784, "900 K": -571}, "undoped_seebeck_coefficient_with_scattering_by_density_of_states_microvolt_per_K": {"600 K": -887, "900 K": -659}, "undoped_seebeck_coefficient_by_axis_microvolt_per_K": {"a": {"600 K": -795, "900 K": -579}, "c": {"600 K": -515, "900 K": -383}}, "undoped_conductivity_over_relaxation_time_1e18_per_ohm_m_s": {"600 K": 0.00013, "900 K": 0.011}, "undoped_conductivity_over_relaxation_time_by_axis_1e18_per_ohm_m_s": {"a": {"600 K": 0.00019, "900 K": 0.016}, "c": {"600 K": 1.6e-05, "900 K": 0.0013}}, "undoped_carriers_of_each_sign_per_cm3": {"600 K": 3500000000000000.0, "900 K": 3.3e+17}, "fermi_level_below_the_valence_band_top_eV": {"300 K": [-0.15, -0.09, -0.02, 0.06], "600 K": [-0.34, -0.23, -0.1, 0.04], "900 K": [-0.55, -0.38, -0.19, 0.01]}, "conductivity_mass_in_electron_masses": {"300 K": [3.7, 3.7, 3.7, 3.8], "600 K": [4.2, 4.2, 4.2, 4.5], "900 K": [4.9, 4.9, 5.0, 5.5]}, "seebeck_mass_in_electron_masses": {"300 K": [5.3, 5.3, 5.3, 4.2], "600 K": [3.4, 3.4, 3.4, 2.7], "900 K": [2.5, 2.5, 2.5, 2.0]}, "highest_power_factor_over_relaxation_time_1e10_W_per_m_K2_s": {"300 K": 12, "600 K": 13, "900 K": 13}, "doping_at_that_power_factor_per_cm3": {"300 K": 5e+20, "600 K": 5e+20, "900 K": 6e+20}, "seebeck_coefficient_at_that_power_factor_microvolt_per_K": {"300 K": 179, "600 K": 194, "900 K": 196}, "gap_of_these_bands_eV": 1.28}, "ground_state": {"method": "r²SCAN+rVV10", "program": "dft", "energy_above_hull_meV_per_atom": 0, "magnetic_order": "none"}, "notes_on_the_results": {"notes": ["The undoped crystal's own electrons and holes change the coefficient by 10 μV/K or more up to 10¹⁸ per cm³ at 900 K, and the second set's often at heavier doping and lower temperature too. Those values hang on the gap, and on giving electrons and holes the same relaxation time. r²SCAN usually makes a gap too narrow. HSE06 gives these bands a gap of 1.59 eV.", "The bands have a gap of 1.28 eV, against a gap of 1.32 eV without spin–orbit coupling.", "Within 0.3 eV of their top, the valence bands have maxima at Γ (one valley), at the zone-boundary point k = (0.5, 0.5, 0) (2 valleys, 0.03 eV lower) and at Γ (one valley, 0.26 eV lower). Here k is in the reciprocal axes of the conventional cell. Valleys with a barrier of under 15 meV between them count as one. Where two bands cross, the interpolation can make the crossing look like a valley.", "The sums count the calculated bands' states within 1.2 eV of the band edges, with BoltzTraP2's limit on the Fermi function's argument (fd._FD_XMAX) set to 60. For the second set, our script finds the mean squared velocity at each energy in bins of 0.005 meV, on up to eight randomly shifted k-meshes.", "BoltzTraP2 interpolated the bands from 364 k-points that symmetry leaves distinct, and misses further points near the edges by about 1 meV. The crystal's lattice planes lie up to 8.3 Å apart, so each k-point near a band edge was put on a line of 12 across the zone, at right angles to those planes. As a check, the sums were repeated with lines of half as many, and with a Fourier series that is smoother from one line to the next, each time with other random shifts. That changes the given tables of Seebeck coefficients and conductivities by 5% or less, with a coefficient's size taken as at least 86 μV/K and at most 500. Any that it changes by over 5%, or doesn't give, is null, as is an axis's coefficient wherever its conductivity is. So is any mass or power factor that rests on one, or itself changes by over 10%, or whose best doping isn't settled.", "The undoped values hang on the gap, and the coefficient above all on the assumption that electrons and holes have the same relaxation time. At 600 K they hold only for a perfect crystal, since a real one's defects can outnumber so few carriers. At 300 K so few carriers cross the gap that they aren't given."]}, "run_times": {"this_property": ["r²SCAN single point, 2 runs (18 atoms): 16 s (16 k-points) and 25 s (75 k-points) on 4 vCPUs (AMD EPYC).", "r²SCAN single point with band energies, 4 runs (18 atoms, 16 k-points): from 11 s (bands at 22 k-points) to 17 s (bands at 38 k-points) on 16 vCPUs (AMD EPYC), summing to 57 s.", "r²SCAN+SOC single point with band energies, 4 runs (18 atoms, 16 k-points): from 46 s (bands at 12 k-points) to 1.8 min (bands at 117 k-points) on 16 vCPUs, summing to 5.0 min.", "r²SCAN+SOC single point with band energies (18 atoms, 16 k-points, bands at 70 k-points): 3.4 min on 16 vCPUs (Intel Xeon).", "BoltzTraP2, band interpolation and Boltzmann transport, 3 runs (18 atoms, 18 bands): from 11 s (364 irreducible k-points) to 14 s (347 irreducible k-points) on 4 vCPUs (AMD EPYC), summing to 38 s.", "BoltzTraP2, band interpolation and search for valleys (18 atoms, 18 bands, 300 irreducible k-points): 2 s on 4 vCPUs (Intel Xeon).", "Together these used 2.6 vCPU-hours."]}}